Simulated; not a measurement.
{"formula": "NaNO2", "space_group": "Imm2", "property": "the optical frequencies, with the atoms that move in each", "method": {"name": "lattice dynamics at Γ, starting from the crystal as relaxed in vdW-DF2", "program": "VASP 6.6.1", "run_in": "vdW-DF2", "as_run": ["VASP calculated the vibrations at Γ from displacements in vdW-DF2, for the relaxed crystal."], "in_general": "The harmonic frequencies at the zone centre of the primitive cell are calculated in the ground state's own method and magnetic order, for a metal or an insulator. They leave out the longitudinal shift, anharmonicity and the rest of the zone, so they can't show that a crystal is stable. Against 15 or more crystals' measurements, r²SCAN's and HSE06's highest frequency was typically 2 or 3% off, more if soft. Our DFT code gives the force constants, or VASP the forces on displaced atoms, from which our own scripts take them. The scripts impose the crystal's symmetry and the acoustic sum rule, and find the modes."}, "notes": ["VASP calculated the vibrations at Γ from displacements in vdW-DF2, for the relaxed crystal."], "values": {"lowest_optical_vibration_at_Γ_in_cm⁻¹": 138, "highest_vibration_at_Γ_without_the_longitudinal_shift_in_cm⁻¹": 1245}, "structure": {"cell": {"a": 3.541, "b": 5.475, "c": 5.586}, "sites": [["Na", "2a", 0, 0, 0], ["N", "2a", 0, 0, 0.4616], ["O", "4d", 0, 0.1964, 0.5862]], "relaxed_in": "vdW-DF2", "starting_structure": "a measured one from the Crystallography Open Database"}, "notes_on_the_results": {"notes": ["Optical vibrations at Γ in cm⁻¹, each with the element that has the largest share of its kinetic energy: 138 (100% O), 157 (61% Na), 163 (66% O), 198 (51% O), 206 (67% Na), 245 (49% N), 792 (84% O), 1088 (64% N), 1245 (54% N). In a polar crystal these are the transverse frequencies.", "Each element's frequency in cm⁻¹, if one of its atoms moved in every primitive cell, all in step, with the other atoms held, as a root mean square over sites and directions: Na 155, N 763 and O 541. That leaves out the forces between an atom and its own copies, the nearest 3.5 Å away, so an atom that moved alone could be far faster. The root mean square of all the frequencies at Γ, with the three acoustic ones as zero, is 546 cm⁻¹."]}, "run_times": {"this_calculation": ["VASP, vdW-DF2 forces in one displaced cell for Γ phonons, 10 runs (4 atoms, 256 k-points): 23 to 96 s each on 16 vCPUs, summing to 6.8 min."]}}